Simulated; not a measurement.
{"formula": "Ti6VRu5", "space_group": "Immm", "property": "Bader charges", "method": {"name": "r²SCAN, with Bader's analysis of the density", "program": "our DFT code", "known_error": "In our tests on over 100 crystals, our DFT code's and VASP's mean charges of an element differed by 0.01 e in the median, and by about 0.3 e at most, in perchlorates, where our DFT code's match a calculation with all the electrons."}, "notes": ["Sites are numbered by element in the order of the structure's list, and are given only where an element's atoms differ by 0.05 e or more.", "A Bader charge is not an oxidation state: in a salt it's usually smaller, and in an alloy it also counts how the atoms share the space.", "Our own script averages the atoms' charges, and gives any maximum of the density on a bond between two like atoms of a non-metal or metalloid to those atoms.", "Electrons between the atoms, as in an electride, count as an atom's unless the density has a maximum there.", "The remaining notes are on the crystal's structure and ground state.", "r²SCAN can give a metal moments that are too large, or that the real one lacks, and can choose the wrong order."], "structure": {"cell": {"a": 4.353, "b": 6.161, "c": 13.071}, "sites": [["Ti", "4g", 0, 0.2546, 0], ["Ti", "8l", 0, 0.248, 0.3314], ["V", "2b", 0, 0.5, 0.5], ["Ru", "2c", 0.5, 0.5, 0], ["Ru", "4i", 0, 0, 0.165], ["Ru", "4j", 0.5, 0, 0.3328]], "relaxed_in": "r²SCAN", "starting_structure": "a calculated one from the Alexandria database"}, "values": {"mean_charges_e": {"Ti": 1.36, "V": 0.23, "Ru": -1.68}, "charges_of_unlike_sites_e": {"Ti1": 1.32, "Ti2": 1.38, "Ru1": -1.84, "Ru2": -1.84, "Ru3": -1.45}, "mean_basin_volumes_Å3": {"Ti": 9.5, "V": 13.5, "Ru": 20.9}}, "ground_state": {"method": "r²SCAN", "program": "our DFT code", "energy_above_hull_meV_per_atom": 0, "magnetic_order": "antiferromagnetic"}, "run_times": {"this_property": ["Our DFT code, r²SCAN single point with Bader charges (24 atoms, 288 k-points, spin-polarised): 1.9 min on 16 vCPUs (AMD EPYC)."]}}